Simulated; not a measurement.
{"formula": "Cs2NbBr6", "space_group": "Fm-3m", "property": "a calculation that gave no result", "of": {"calculation": "magnetocrystalline anisotropy", "settings": {"functional": "r2SCAN", "self-consistent": true}}, "method": {"name": "magnetocrystalline anisotropy, for the crystal as relaxed in r²SCAN+rVV10", "program": "dft"}, "notes": ["The remaining notes are on the crystal's structure and ground state.", "Without a U, the gap in r²SCAN+rVV10 of a compound with moments on an open d shell can be several times too narrow.", "r²SCAN+rVV10 can choose the wrong magnetic order, or give one to a crystal that really has none."], "caution": "The crystal's structure or ground state is in some doubt; see the notes after the results.", "structure": {"cell": {"a": 10.69}, "sites": [["Cs", "8c", 0.25, 0.25, 0.25], ["Nb", "4a", 0, 0, 0], ["Br", "24e", 0.2417, 0, 0]], "relaxed_in": "r²SCAN+rVV10", "starting_structure": "a calculated one, made by putting other elements into a structure from the Materials Project or the Crystallography Open Database and relaxing it with the learned potential PET-OMat"}, "ground_state": {"method": "r²SCAN+rVV10", "program": "dft", "energy_above_hull_meV_per_atom": 0, "magnetic_order": "ferromagnetic"}, "notes_on_the_results": {"notes": ["No orbital moments are given, since with spin–orbit coupling it is left with under 0.1 eV of gap. The finest k-mesh has 64 points, with a smearing of 0.05 eV. By its cubic symmetry the crystal has no anisotropy of second order.", "The remaining notes are on the crystal's structure and ground state.", "A distortion to a lower symmetry strains the crystal by up to 0.6% and shifts atoms by up to 0.01 Å, which is averaged out in the structure that is given."]}, "run_times": {"this_calculation": ["r²SCAN single point with force-theorem magnetic anisotropy, stopped by an error (9 atoms, 4×4×4 k-mesh, spin-polarised): 21 s on 16 vCPUs (Intel Xeon).", "r²SCAN single point (9 atoms, 4×4×4 k-mesh, spin-polarised): 26 s on 4 vCPUs (Intel Xeon).", "pymatgen, Ewald sums of magnetic dipoles: 1 s on 4 vCPUs (AMD EPYC).", "r²SCAN+SOC single point (9 atoms, 4×4×4 k-mesh): 1.8 min on 4 vCPUs (Intel Xeon).", "Together these used 14 vCPU-minutes."]}}